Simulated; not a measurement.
{"formula": "Ni4AlSi2", "space_group": "P2_1/m", "property": "optical response and colour of a metal", "method": {"name": "r²SCAN", "program": "dft", "known_error": "In our tests on 21 metals, its reflectance near 633 nm missed the measured one by 4 percentage points in the median, but by 19 to 28 in copper, TiN and AuAl₂, and in an earlier test by 38 in VN."}, "notes": ["The spectrum is that of independent particles, without local fields or spin–orbit coupling. The free electrons' damping isn't calculated, but taken as 0.1 eV. The transitions between bands are smeared by 0.1 eV, and their lifetimes, which would smooth peaks and dips, are left out.", "A reflectance is a flat surface's at normal incidence, and the colour is that of its mirror reflection in daylight. They and ε are means over polarisations. The film is free-standing and has that mean ε, and the sunlight is AM1.5G. The sphere is far smaller than the wavelength, and a value for a range is a mean over photon energy.", "The lowest plasmon is taken as the first energy at which ε₁ rises through zero with an ε₂ under 2, or under 5 if that zero is sharp. The strongest peak of energy loss can lie far higher. Over 8 eV ε₁ often grazes zero, so the plasmon can be many eV wide, and another zero could have counted. Its energy hasn't been tested against measurement."], "structure": {"cell": {"a": 5.811, "b": 3.718, "c": 7.479, "beta": 95.35}, "sites": [["Ni", "2e", 0.0054, 0.25, 0.3577], ["Ni", "2e", 0.4596, 0.25, 0.388], ["Ni", "2e", 0.66, 0.25, 0.0911], ["Ni", "2e", 0.9774, 0.25, 0.8815], ["Al", "2e", 0.2888, 0.25, 0.6853], ["Si", "2e", 0.2722, 0.25, 0.1054], ["Si", "2e", 0.7721, 0.25, 0.599]], "relaxed_in": "r²SCAN", "starting_structure": "a calculated one from the Alexandria database"}, "values": {"unscreened_plasma_energy_of_free_electrons_eV": 3.7, "least_unscreened_plasma_energy_over_polarisations_eV": 3.01, "polarisation_of_plasmon_and_onset": "in the direction in which the crystal conducts best", "lowest_plasmon_eV": 20.05, "interband_onset_eV": null, "reflectance_percent": {"450 nm": 41, "550 nm": 47, "633 nm": 51, "650 nm": 53}, "permittivity_at_633_nm": {"ε1": -2.1, "ε2": 14}, "interband_ε2": {"0.5 eV": 74, "0.75 eV": 49, "1 eV": 38, "1.25 eV": 24, "1.5 eV": 20, "2 eV": 13, "3 eV": 10, "5 eV": 10}, "plasmonic_quality_−ε1/ε2_at_633_nm": 0.16, "colour_CIELAB": {"L*": 74, "a*": 1, "b*": 7, "C*": 7}, "sunlight_absorbed_by_an_opaque_piece_percent": 43, "daylight_through_a_10_nm_film_percent": 34, "width_of_hyperbolic_range_eV": 0.0, "absorption_of_a_small_sphere_in_water_um2_per_um3": {"400 to 700 nm": 20, "700 to 1350 nm": 5.8}, "mean_interband_ε2_from_800_to_2500_nm": 37}, "ground_state": {"method": "r²SCAN", "program": "dft", "energy_above_hull_meV_per_atom": 51, "magnetic_order": "none"}, "notes_on_the_results": {"notes": ["The free electrons' plasma energy is 3.70 eV (4.6 along b, 3.3 along a and 3.0 perpendicular to the ab plane). The plasmon is given for light polarised in the direction in which the crystal conducts best. That polarisation's ε₁ first rises through zero at 2.33 eV, but with an ε₂ of 9.6 that is too damped to count as a plasmon. The lowest zero that is sharp, or has little loss, is the plasmon at 20.05 eV.", "For light polarised in the direction in which the crystal conducts best, the ε₂ of the transitions between bands is already over 1 at 0.3 eV, the lowest energy that is looked at, so no onset is given. A clear window, in which it stays under 1 just above the plasmon, is looked for only where the plasmon lies under 5 eV.", "At 633 nm, by axis, ε is −3.6 + 9.9i along b, −3.3 + 16i perpendicular to the bc plane and 0.44 + 15i along c. Depending on the polarisation, the reflectance runs from 48 to 54%, a contrast of 6 points.", "The absorption of a small sphere of it in water has no strong, clear peak between 0.5 and 5 eV, but rises to 39 μm² per μm³ by 5 eV. The sphere's plasmon needs ε₁ near −3.5 and a small ε₂.", "From 5.26 eV to 6.71 eV, ε₁ is negative for one polarisation and positive for another, and that is the widest of several such stretches. But to count as hyperbolic it has to be larger in size than ε₂ in both, and no such range is 0.05 eV wide. Within that stretch it comes nearest at 6.08 eV, where ε is −0.62 + 8.5i at 23° from a and 1.7 + 11i at 18° from c."]}, "run_times": {"this_property": ["r²SCAN single point with independent-particle optics (14 atoms, 360 k-points, 180-point k-mesh for the optics, 179 bands, k·p interpolation between the k-points): 63 s on 16 vCPUs (AMD EPYC)."]}}